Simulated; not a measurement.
{"material": "P6₃/mmc Re(10-10) on Fm-3m HgPo(100)", "family": "joints between two conductors", "design": {"substrate": "HgPo", "film": "Re", "fit": 1}, "method": "One abrupt interface between two stoichiometric slabs in vacuum, at 0 K, with the film strained to the substrate. Indices are on the axes of each space group's standard setting. Each crystal was relaxed beforehand in r²SCAN+rVV10 in VASP. The learned potential PET-MAD ranked its faces and endings, and with D3 chose the arrangement, and but for magnetic metals and some other magnets set the film's thinning and inner displacements and each slab's far face, which DFT holds as they are. r²SCAN+rVV10 in our DFT code (PAW, 480 eV, dipole correction) relaxed up to 6 Å on each side of the interface, and the same atoms of each slab alone, for up to three pairs of endings. The values are those of the pair with the highest work of separation less the cost of its two cuts, which is the potential's less what the bare slabs gain in DFT.", "check_against_measurements": {"summary": "The works were compared with published values for 30 pairs. The 6 pairs of solid elements, whose values rest on estimated surface energies, were 0.27 J/m² off (root mean square), but the 24 of a metal on a carbide, nitride or boride, mostly measured as liquid drops and then raised by 28% (the median by which the solid metals' calculated surface energies exceed their liquids' measured surface tensions), were 1.3 J/m² too high on average, and their differences hardly beat predicting none (1.15 against 1.26 J/m²). The work functions of 41 faces, nearly all of elements, were 0.31 eV off, and 0.11 eV too low on average. Works between other compounds, and the distance, are unchecked. About a fifth of the library was added after this comparison: most of its magnets, ordered alloys and semimetals, every crystal of over 24 atoms, and those with Pr, Nd or a noble gas.", "properties": {"work of separation": {"bar": "missed, with an error in a change of 1.18 J/m², against a bar of 0.45 and 1.44 for predicting no change", "least_change_taken_as_resolved": "1.45 J/m²"}, "contact potential": {"bar": "missed, with an error in a change of 0.41 eV, against a bar of 0.30 and 0.82 for predicting no change", "least_change_taken_as_resolved": "0.45 eV"}}}, "warnings": ["Nothing tests how far the two crystals would react in time, or whether this interface could be grown. Other faces, endings or oxygen contents can give very different values."], "caution": "Some of these results are doubtful; see the notes after them.", "substrate": {"formula": "HgPo", "space_group": "Fm-3m", "lattice_lengths_A": [6.222, 6.222, 6.222], "face": "(100)", "cells_in_the_ending": 1, "outer_planes_before_relaxing": "HgPo, HgPo at 3.1 Å", "on_the_relaxed_bare_face": "each element's outermost atom lies at a depth of 0.0 Å for Po and 1.1 Å for Hg", "bare_work_function_eV": 4.98}, "film": {"formula": "Re", "space_group": "P6_3/mmc", "lattice_lengths_A": [2.751, 2.751, 4.448], "face": "(10-10)", "cells_in_the_ending": 1, "outer_planes_before_relaxing": "Re, Re at 0.8 Å, Re at 2.4 Å", "note": "The lattice lengths are the unstrained crystal's, and the bare levels the strained film's.", "bare_work_function_eV": 4.83}, "fit": "5 cells of Re(10-10) on 3 of HgPo(100), with [0001] along [011], in 58.1 Å² and 74 atoms; the film is strained by −1.1% and −4.0% in the plane and +1.8% along its normal", "values": {"work_of_separation_J_per_m2": 2.5, "shortest_distance_across_A": 2.78, "contact_potential_eV": -0.15}, "standard_errors": {}, "definitions": {"work_of_separation_J_per_m2": "The energy to part the interface into two relaxed slabs, with the film still strained.", "shortest_distance_across_A": "The shortest distance between an atom of the substrate and one of the film.", "contact_potential_eV": "The film's work function less the substrate's, on the bare faces that join."}, "search": ["the learned potential PET-MAD, with D3's dispersion, relaxed 32 placings, and has a work of separation of 2.52 J/m² for this one", "HgPo ends, before relaxing and in one cell of its face, in HgPo, HgPo at 3.1 Å", "Re ends, before relaxing and in one cell of its face, in Re, Re at 0.8 Å, Re at 2.4 Å"], "other_endings": [], "bonding": "shortest distance across 2.78 Å (Re–Hg, the film's atom first); contacts within 1.17 times their covalent radii and 0.7 Å of both atoms' shortest: Re–Hg 8.6 per nm² at 2.78–3.03 Å, Re–Po 22.4 per nm² at 2.83–3.32 Å", "structure": {"cell_A": [[4.4, 0.0, 0.0], [0.0, 13.199, 0.0], [0.0, 0.0, 35.84]], "symbols": "Hg Po Hg Po Hg Po Hg Po Hg Po Hg Po Hg Po Hg Po Hg Po Hg Po Hg Po Hg Po Re Re Re Re Re Re Re Re Re Re Re Re Re Re Re Re Re Re Re Re Re Re Re Re Re Re Re Re Re Re Re Re Re Re Re Re Re Re Re Re Re Re Re Re Re Re Re Re Re Re", "substrate_atoms": 24, "positions_from_the_learned_potential_A": [[2.2, 2.19, 6.73], [4.39, 13.2, 6.68], [0.02, 0.0, 9.85], [2.22, 2.2, 9.91], [2.18, 2.24, 12.94], [4.13, 0.0, 13.13], [0.42, 0.02, 15.93], [2.61, 2.1, 16.95], [2.2, 6.59, 6.73], [4.39, 4.4, 6.68], [0.02, 4.4, 9.85], [2.22, 6.6, 9.91], [2.31, 6.57, 12.96], [0.12, 4.35, 13.37], [0.32, 4.35, 16.19], [2.42, 6.61, 16.93], [2.2, 10.99, 6.73], [4.39, 8.8, 6.68], [0.02, 8.8, 9.85], [2.22, 11.0, 9.91], [2.24, 10.96, 12.94], [0.25, 8.85, 13.37], [0.34, 8.88, 16.19], [2.62, 11.13, 16.95], [2.7, 3.98, 29.16], [0.51, 2.66, 28.47], [2.71, 2.66, 26.87], [0.5, 1.34, 26.03], [2.71, 3.98, 24.42], [0.51, 2.66, 23.58], [2.7, 2.66, 21.97], [0.5, 1.34, 21.14], [2.7, 3.99, 19.6], [0.48, 2.7, 18.75], [2.7, 6.62, 29.16], [0.51, 5.3, 28.47], [2.71, 5.3, 26.87], [0.5, 3.98, 26.03], [2.71, 6.62, 24.42], [0.51, 5.3, 23.61], [2.71, 5.29, 22.01], [0.5, 3.98, 21.15], [2.73, 6.62, 19.69], [0.51, 5.32, 18.79], [2.7, 9.26, 29.16], [0.51, 7.94, 28.47], [2.71, 7.94, 26.87], [0.5, 6.62, 26.03], [2.71, 9.26, 24.42], [0.51, 7.95, 23.61], [2.71, 7.95, 22.01], [0.51, 6.62, 21.21], [2.7, 9.25, 19.6], [0.51, 7.92, 18.8], [2.7, 11.9, 29.16], [0.51, 10.58, 28.47], [2.71, 10.58, 26.87], [0.5, 9.26, 26.03], [2.71, 11.9, 24.42], [0.51, 10.59, 23.58], [2.7, 10.58, 21.97], [0.5, 9.26, 21.15], [2.71, 11.93, 19.62], [0.49, 10.55, 18.75], [2.7, 1.34, 29.16], [0.51, 0.02, 28.47], [2.71, 0.02, 26.87], [0.5, 11.9, 26.03], [2.71, 1.34, 24.42], [0.51, 0.02, 23.6], [2.7, 0.02, 22.01], [0.5, 11.91, 21.14], [2.71, 1.32, 19.63], [0.51, 0.02, 18.76]], "relaxed_positions_A": [[2.2, 2.19, 6.73], [4.39, 13.2, 6.68], [0.02, 0.0, 9.85], [2.22, 2.2, 9.91], [2.28, 2.23, 12.89], [4.43, -0.0, 13.06], [0.38, 0.01, 15.88], [2.55, 2.1, 16.88], [2.2, 6.59, 6.73], [4.39, 4.4, 6.68], [0.02, 4.4, 9.85], [2.22, 6.6, 9.91], [2.31, 6.6, 12.94], [0.12, 4.37, 13.36], [0.31, 4.3, 16.17], [2.48, 6.62, 16.86], [2.2, 10.99, 6.73], [4.39, 8.8, 6.68], [0.02, 8.8, 9.85], [2.22, 11.0, 9.91], [2.28, 10.97, 12.89], [0.12, 8.83, 13.36], [0.31, 8.93, 16.17], [2.55, 11.13, 16.88], [2.64, 3.98, 29.19], [0.44, 2.66, 28.5], [2.64, 2.66, 26.9], [0.43, 1.34, 26.06], [2.64, 3.98, 24.45], [0.44, 2.66, 23.58], [2.64, 2.67, 22.0], [0.44, 1.34, 21.13], [2.63, 3.98, 19.61], [0.42, 2.69, 18.73], [2.64, 6.62, 29.19], [0.44, 5.3, 28.5], [2.64, 5.3, 26.9], [0.43, 3.98, 26.06], [2.64, 6.62, 24.45], [0.44, 5.3, 23.61], [2.64, 5.29, 22.04], [0.43, 3.99, 21.11], [2.66, 6.62, 19.68], [0.44, 5.33, 18.75], [2.64, 9.26, 29.19], [0.44, 7.94, 28.5], [2.64, 7.94, 26.9], [0.43, 6.62, 26.06], [2.64, 9.26, 24.45], [0.44, 7.94, 23.61], [2.64, 7.95, 22.04], [0.44, 6.62, 21.2], [2.63, 9.26, 19.61], [0.44, 7.91, 18.76], [2.64, 11.9, 29.19], [0.44, 10.58, 28.5], [2.64, 10.58, 26.9], [0.43, 9.26, 26.06], [2.64, 11.9, 24.45], [0.44, 10.58, 23.58], [2.64, 10.58, 22.0], [0.43, 9.26, 21.11], [2.64, 11.92, 19.61], [0.42, 10.55, 18.73], [2.64, 1.34, 29.19], [0.44, 0.02, 28.5], [2.64, 0.02, 26.9], [0.43, 11.9, 26.06], [2.64, 1.34, 24.45], [0.44, 0.02, 23.6], [2.64, 0.02, 22.02], [0.44, 11.9, 21.13], [2.64, 1.32, 19.61], [0.47, 0.02, 18.73]], "largest_force_eV_per_A": 0.033}, "notes_on_the_results": {"warnings": ["Alone, the slab of HgPo has rearranged, moving an atom of Po by 1.4 Å. Its bare levels are that slab's, and the work is measured against it."]}, "run_times": ["structure search with the learned potential PET-MAD and D3 (74 atoms): 104 s on 16 vCPUs (Intel Xeon).", "r²SCAN+rVV10 relaxation of a slab in our DFT code, 2 runs (24 to 74 atoms): 165 to 1,172 s each on 16 vCPUs (Intel Xeon).", "r²SCAN+rVV10 single point of a slab in our DFT code, 2 runs (24 to 74 atoms): 281 to 1,075 s each on 16 vCPUs (Intel Xeon).", "r²SCAN+rVV10 relaxation of a slab in our DFT code (50 atoms): 92 s on 16 vCPUs (Intel Xeon).", "r²SCAN+rVV10 single point of a slab in our DFT code (50 atoms): 35 s on 16 vCPUs (Intel Xeon)."]}